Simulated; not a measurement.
{"formula": "NdPd2Si2", "space_group": "I4/mmm", "property": "surface energy and work function", "of": {"face": "(1 0 3)", "termination": "Pd, with Si at 0.29 Å beneath it as cut"}, "method": {"name": "r²SCAN on a slab", "program": "our DFT code", "known_error": "In our r²SCAN tests, work functions were 0.2 eV too low on average and up to 0.7 (37 faces of 16 crystals), and five elements' mean surface energies within 21% of measurement; compounds' are untested."}, "notes": ["The surface stress is rough: in our test on one face of a metal, it went from 0.8 to 1.9 N/m with the mesh and the thickness.", "The slab is bare and stoichiometric. A learned potential (PET-OMat) chose its cut and starting positions, from which r²SCAN relaxed it. A reconstruction may have been missed, and no other thickness was tried.", "The remaining notes are on the crystal's structure and ground state.", "Nd is calculated as trivalent, with its 4f electrons held in the core, so their moment and levels are left out. Its PAW file is pslibrary's, regenerated with an added f projector that was set by agreement with VASP."], "caution": "The crystal's structure or ground state is in some doubt; see the notes after the results.", "values": {"surface_energy_J_per_m2": 1.3, "work_function_eV": 3.94, "tensile_surface_stress_averaged_over_directions_N_per_m": 1.0, "outer_atoms_move_out_from_slab_middle_A": {"Pd": -0.27}}, "structure": {"cell": {"a": 4.223, "c": 9.918}, "sites": [["Nd", "2a", 0, 0, 0], ["Pd", "4d", 0, 0.5, 0.25], ["Si", "4e", 0, 0, 0.38]], "relaxed_in": "r²SCAN", "starting_structure": "a calculated one from the Materials Project", "slab": {"atoms": 30, "thickness_A": 15.6, "surface_cell": {"a": 4.22, "b": 8.32, "gamma": 104.7}}}, "ground_state": {"method": "r²SCAN", "program": "our DFT code", "energy_above_hull_meV_per_atom": 0, "magnetic_order_without_4f_moments": "none"}, "notes_on_the_results": {"notes": ["The cut breaks 17.7 Nd–Pd (3.26 Å), 11.8 Nd–Si (3.21 Å), 5.9 Pd–Pd (2.99 Å), 5.9 Pd–Si (2.47 Å) and 2.9 Si–Si (2.38 Å) bonds per nm², for the two new faces together.", "The remaining notes are on the crystal's structure and ground state.", "Learned potentials relaxed some other structures of this formula and put them higher, and DFT didn't calculate them, so one may still be lower."]}, "run_times": {"this_property": ["The learned potential PET-OMat, first guess at the structure, which DFT may not use (5 atoms): 8 s on 4 vCPUs (Intel Xeon).", "The learned potential PET-OMat, screening and relaxations of candidate slabs, 3 runs (at most 112 atoms): from 22 s (1 face) to 1.9 min (13 faces) on 16 vCPUs (AMD EPYC), summing to 2.8 min.", "Our DFT code, r²SCAN relaxation in a fixed cell, 5 runs (cell with vacuum): from 17 s (15 atoms, 81 k-points, 4 steps) to 57 s (40 atoms, 35 k-points, 5 steps) on 16 vCPUs (AMD EPYC), summing to 3.5 min.", "Our DFT code, r²SCAN single point, 6 runs: from 31 s (10 atoms, 1,190 k-points) to 77 s (40 atoms, 70 k-points, cell with vacuum) on 16 vCPUs (AMD EPYC), summing to 4.8 min.", "Our DFT code, r²SCAN single point, 4 runs: from 35 s (5 atoms, 2,366 k-points) to 57 s (5 atoms, 2,275 k-points) on 4 vCPUs (AMD EPYC), summing to 3.1 min.", "Together these used 3.2 vCPU-hours.", "These runs were for 5 cuts of its faces together."]}}